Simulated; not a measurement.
{"formula": "Ag25Bi3O18", "space_group": "P-3", "property": "point defect", "of": {"defect": "Ag vacancy", "site": ["Ag", "1a", 0, 0, 0]}, "method": {"name": "r²SCAN supercell at one k-point, searched from several starting structures in PBEsol, corrected for its size, and set against HSE06's band edges", "program": "VASP 6.6.1, with our DFT code for the band edges and the permittivity, and pydefect 0.10.1 for the correction", "known_error": "This sort of defect wasn't checked systematically, but donors' levels deeper than 0.1 eV were 0.4 eV from measured ones on average, and anion vacancies' 0.6 eV; formation energies were 0.5 eV off for Schottky and Frenkel pairs, nearly all in halides, and a like calculation of neutral oxygen vacancies was 0.8 eV off."}, "notes": ["The remaining notes are on the crystal's structure and ground state.", "r²SCAN puts Cu's and Ag's filled d levels too high, so such a compound's gap is typically 0.8 to 1.5 eV too narrow, and can close."], "caution": "Some of these results are doubtful; see the notes after them.", "values": {"host_band_gap_eV": 1.1, "stable_charges": [0, -1], "further_charges_may_be_stable": true, "transition_levels": [{"charges": "0/-1", "above_valence_band_eV": null, "below_conduction_band_eV": null}], "formation_energy_with_fermi_level_at_valence_band_top_eV": {"0": null, "-1": 1.24}, "formation_energy_with_fermi_level_in_mid_gap_eV": 0.69, "growth_for_these_energies": {"chemical_potentials_from_elements_at_0_K_eV": {"Ag": -0.04}, "in_equilibrium_with": ["solid Ag₅BiO₄ from the Materials Project", "solid Ag₃O from the Materials Project"]}}, "structure": {"cell": {"a": 11.59, "c": 6.276}, "sites": [["Ag", "1a", 0, 0, 0], ["Ag", "3e", 0.5, 0, 0], ["Ag", "3f", 0.5, 0, 0.5], ["Ag", "6g", 0.0186, 0.2676, 0.1551], ["Ag", "6g", 0.0501, 0.7439, 0.3382], ["Ag", "6g", 0.234, 0.4831, 0.7465], ["Bi", "1b", 0, 0, 0.5], ["Bi", "2d", "1/3", "2/3", 0.2315], ["O", "6g", 0.0756, 0.1715, 0.7032], ["O", "6g", 0.1564, 0.4646, 0.0556], ["O", "6g", 0.1835, 0.6742, 0.4451]], "relaxed_in": "r²SCAN", "starting_structure": "a measured one from the Crystallography Open Database"}, "ground_state": {"method": "r²SCAN", "program": "our DFT code", "energy_above_hull_meV_per_atom": 0, "magnetic_order": "none"}, "notes_on_the_results": {"notes": ["Charges from +3 to −1 were calculated, in a supercell of 92 atoms whose images lie 11.6 Å apart. There, at one mean-value k-point, away from Γ, VASP relaxed 17 defect structures with PBEsol, and then, with r²SCAN, the best at each charge that the defect held. A relaxation stops, often at its first step in the second functional, once it is predicted to gain under 4 meV more in the first or 8 meV in the second, and that gain is counted. One that runs out of steps may have up to 50 meV left. The size correction (after Kumagai and Oba) uses a static permittivity taken as 14.0 to 14.9 by axis. In our DFT code's perturbation theory with r²SCAN a polar vibration is too near zero in frequency to fix the permittivity, and that vibration is taken as real and very soft. That functional gives this crystal a direct gap of only 0.43 eV, so the permittivity is a rough one, from a coarse k-mesh that avoids the points of high symmetry. Of three sites it is on the one that is lowest at a charge of +1, by 0.52 and 0.82 eV in PBEsol. Its other charges were started only there, and on another site its levels may differ. Of the six sites that Ag has, only three were calculated.", "Aligned by the mean electrostatic potential, HSE06's valence-band top lies 0.62 eV below r²SCAN's, and its conduction-band bottom 0.12 eV above r²SCAN's, whose gap is 0.35 eV with the supercell's settings. These values leave out spin–orbit coupling, which hardly changes the ground state's gap. Unless it is said below, a deep level stays put while those edges move, so its depth changes by that edge's shift.", "The level (0/−1) isn't settled: at a charge of 0, its hole might trap itself in so polar a crystal, and no distortion that would trap it was calculated. It isn't known whether the defect can turn positive.", "At a charge of −1, its 6 nearest O (at first 2.54 Å away) move about 0.05 Å outwards.", "By these energies the crystal can't form from O₂ at 1000 K and 1 bar (−1.10 eV for O), so the growth that needs the least of that gas is taken, whether or not it is the best.", "These further numbers aren't settled. A state at a charge of 0 isn't counted, since a carrier might trap itself more deeply. If it is counted, then by r²SCAN's own states, at +1, 0 and −1, (0/−1) lies 0.34 eV below the conduction-band bottom. The formation energy in mid-gap is then 0.48 eV, under the conditions of growth that favour the defect most.", "These numbers aren't settled, and are only for information. With the Fermi level at the valence-band top, the formation energy came out at 1.10 eV or less at a charge of 0. A bound isn't a run's energy, but that of the next charge with a weakly bound carrier added.", "The remaining notes are on the crystal's structure and ground state.", "The ground state's band edges weren't searched for again with spin–orbit coupling, so its gap with that may be too wide."]}, "run_times": {"this_property": ["Our DFT code, r²SCAN single point (46 atoms, 16 k-points): 36 s on 4 vCPUs (Intel Xeon 6975P-C).", "Our DFT code, HSE06 single point with band energies (46 atoms, 9 k-points, bands at 1 k-point): 2.6 min on 32 vCPUs (AMD EPYC).", "Our DFT code, r²SCAN single point with band energies (46 atoms, 36 k-points, bands at 4 k-points): 46 s on 4 vCPUs (AMD EPYC 9R45).", "Our DFT code, r²SCAN DFPT permittivity and Born charges with their ground state (46 atoms, 16 k-points): 35 min on 16 vCPUs (AMD EPYC).", "Our DFT code, r²SCAN DFPT Γ-point phonons with their ground state (46 atoms, 16 k-points): 11 h on 16 vCPUs (AMD EPYC).", "pydefect, finite-size charge corrections, 16 runs: 2 to 3 s each on 4 vCPUs (AMD EPYC), summing to 34 s.", "Its runs, timed or not, include those on the perfect crystal, and any on an element, but not those behind its hull of competing phases."]}}